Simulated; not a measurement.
{"formula": "Nb2Ru3Pd3", "space_group": "Pmmm", "property": "electric field gradients and quadrupole couplings", "method": {"name": "r²SCAN", "program": "our DFT code", "known_error": "In our tests on 74 crystals, 83 quadrupole couplings of various elements lay typically 10% from the measured ones, and within 25% four times in five, though small ones can be far off."}, "notes": ["The gradients are for atoms at rest. Vzz is the tensor's principal value of largest size. A coupling is the size of eQVzz/h, for the isotope's tabulated quadrupole moment Q (Stone, IAEA, INDC(NDS)-0833, 2021). A site's number counts its element's sites in the structure's order."], "caution": "Some of these results are doubtful; see the notes after them.", "values": {"sites": {"Nb": {"Vzz_1e21_V_per_m2": 0.72, "asymmetry": 0.92, "Vzz_axis": "along b", "isotope": "93Nb", "quadrupole_coupling_size_MHz": 5.56, "highest_NQR_line_MHz": 0.859}, "Ru1": {"Vzz_1e21_V_per_m2": -3.31, "asymmetry": 0.3, "isotope": "101Ru", "quadrupole_coupling_size_MHz": 36.8, "highest_NQR_line_MHz": 10.8}, "Ru2": {"Vzz_1e21_V_per_m2": -4.75, "asymmetry": 0.04, "isotope": "101Ru", "quadrupole_coupling_size_MHz": 52.8, "highest_NQR_line_MHz": 15.8}, "Ru3": {"Vzz_1e21_V_per_m2": -1.07, "asymmetry": 0.3, "isotope": "101Ru", "quadrupole_coupling_size_MHz": 11.9, "highest_NQR_line_MHz": 3.49}, "Pd1": {"Vzz_1e21_V_per_m2": 4.3, "asymmetry": 1.0, "isotope": "105Pd", "quadrupole_coupling_size_MHz": 68.7, "highest_NQR_line_MHz": 18.2}, "Pd2": {"Vzz_1e21_V_per_m2": -2.04, "asymmetry": 0.93, "isotope": "105Pd", "quadrupole_coupling_size_MHz": 32.5, "highest_NQR_line_MHz": 8.7}}}, "structure": {"cell": {"a": 3.898, "b": 3.999, "c": 7.593}, "sites": [["Nb", "2q", 0, 0, 0.2433], ["Ru", "1b", 0.5, 0, 0], ["Ru", "1d", 0.5, 0, 0.5], ["Ru", "1e", 0, 0.5, 0], ["Pd", "1g", 0, 0.5, 0.5], ["Pd", "2t", 0.5, 0.5, 0.2493]], "relaxed_in": "r²SCAN", "starting_structure": "a guess, made by putting other elements into a known structure and scaling its cell"}, "ground_state": {"method": "r²SCAN", "program": "our DFT code", "energy_above_hull_meV_per_atom": 53, "magnetic_order": "none"}, "notes_on_the_results": {"notes": ["At Nb, a coarser mesh of k-points changes the gradient by 5%.", "By Löwdin's projections, Nb's d orbitals hold 4.13 electrons, and dxy + dx²−y² − (dxz + dyz)/2 − dz² is +0.05, with z along the axis of Vzz. These counts move charge from anions to cations, so they compare only between sites with like neighbours, and to about 0.03 electron. A positive imbalance makes Vzz more positive, but uneven p orbitals, which aren't counted, often outweigh it.", "The gradient at Pd1 and Pd2 is what is left of large parts that cancel. In our repeats of gradients over 0.3 × 10²¹ V/m² that passed our other checks, our DFT code's and VASP's sizes differed by over a quarter at 3 of 36 sites of Pd and 12 of 55 of Pt.", "At Ru1, Ru2, Ru3, Pd1 and Pd2, a coarser mesh of k-points may change the gradient by up to a quarter, or by 0.04 × 10²¹ V/m² where it is small.", "Where the asymmetry is near 1, Vzz's sign and axis say little."]}, "run_times": {"this_property": ["Our DFT code, r²SCAN single point with electric field gradients, 2 runs (8 atoms): 14 s (1,568 k-points) and 29 s (3,366 k-points) on 16 vCPUs (AMD EPYC).", "Our DFT code, r²SCAN single point (8 atoms, 792 k-points): 45 s on 4 vCPUs (AMD EPYC).", "Together these used 14 vCPU-minutes."]}}